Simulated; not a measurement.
{"material": "Fd-3m Ti₂C(111) on P6₃/mmc Hf(0001)", "family": "joints between two conductors", "design": {"substrate": "Hf", "film": "Ti2C", "fit": 1}, "method": "One abrupt interface between two stoichiometric slabs in vacuum, at 0 K, with the film strained to the substrate. Indices are on the axes of each space group's standard setting. Each crystal was relaxed beforehand in r²SCAN+rVV10 in VASP. The learned potential PET-MAD ranked its faces and endings, and with D3 chose the arrangement, and but for magnetic metals and some other magnets set the film's thinning and inner displacements and each slab's far face, which DFT holds as they are. r²SCAN+rVV10 in our DFT code (PAW, 480 eV, dipole correction) relaxed up to 6 Å on each side of the interface, and the same atoms of each slab alone, for up to three pairs of endings. The values are those of the pair with the highest work of separation less the cost of its two cuts, which is the potential's less what the bare slabs gain in DFT.", "check_against_measurements": {"summary": "The works were compared with published values for 30 pairs. The 6 pairs of solid elements, whose values rest on estimated surface energies, were 0.27 J/m² off (root mean square), but the 24 of a metal on a carbide, nitride or boride, mostly measured as liquid drops and then raised by 28% (the median by which the solid metals' calculated surface energies exceed their liquids' measured surface tensions), were 1.3 J/m² too high on average, and their differences hardly beat predicting none (1.15 against 1.26 J/m²). The work functions of 41 faces, nearly all of elements, were 0.31 eV off, and 0.11 eV too low on average. Works between other compounds, and the distance, are unchecked. About a fifth of the library was added after this comparison: most of its magnets, ordered alloys and semimetals, every crystal of over 24 atoms, and those with Pr, Nd or a noble gas.", "properties": {"work of separation": {"bar": "missed, with an error in a change of 1.18 J/m², against a bar of 0.45 and 1.44 for predicting no change", "least_change_taken_as_resolved": "1.45 J/m²"}, "contact potential": {"bar": "missed, with an error in a change of 0.41 eV, against a bar of 0.30 and 0.82 for predicting no change", "least_change_taken_as_resolved": "0.45 eV"}}}, "warnings": ["Nothing tests how far the two crystals would react in time, or whether this interface could be grown. Other faces, endings or oxygen contents can give very different values."], "substrate": {"formula": "Hf", "space_group": "P6_3/mmc", "lattice_lengths_A": [3.183, 3.183, 5.022], "face": "(0001)", "cells_in_the_ending": 1, "outer_planes_before_relaxing": "Hf, Hf at 2.5 Å", "bare_work_function_eV": 4.62}, "film": {"formula": "Ti2C", "space_group": "Fd-3m", "lattice_lengths_A": [8.612, 8.612, 8.612], "face": "(111)", "cells_in_the_ending": 1, "outer_planes_before_relaxing": "C, Ti₄ at 1.3 Å, C₃ at 2.5 Å", "on_the_relaxed_bare_face": "each element's outermost atom lies at a depth of 0.0 Å for C and 1.1 Å for Ti", "note": "The lattice lengths are the unstrained crystal's, and the bare levels the strained film's.", "bare_work_function_eV": 4.81}, "fit": "1 cell of Ti₂C(111) on 4 of Hf(0001), with [01-1] along [11-20], in 35.1 Å² and 56 atoms; the film is strained by +4.5% and +4.5% in the plane and −2.2% along its normal", "values": {"work_of_separation_J_per_m2": 5.22, "shortest_distance_across_A": 2.24, "contact_potential_eV": 0.19}, "standard_errors": {}, "definitions": {"work_of_separation_J_per_m2": "The energy to part the interface into two relaxed slabs, with the film still strained.", "shortest_distance_across_A": "The shortest distance between an atom of the substrate and one of the film.", "contact_potential_eV": "The film's work function less the substrate's, on the bare faces that join."}, "search": ["the learned potential PET-MAD, with D3's dispersion, relaxed 32 placings of 2 pairs of endings, and has a work of separation of 5.36 J/m² for this one", "Hf ends, before relaxing and in one cell of its face, in Hf, Hf at 2.5 Å", "Ti₂C ends, before relaxing and in one cell of its face, in C, Ti₄ at 1.3 Å, C₃ at 2.5 Å"], "other_endings": ["in the same DFT with Ti₂C ending in Ti₄, C₃ at 1.2 Å, Ti₄ at 2.4 Å, which ranks 0.89 J/m² behind: contact potential +0.00 eV and work of separation 4.31 J/m², with a bare work function of 4.61 eV for Ti₂C and Ti–Hf nearest across (its joined cell's furthest atom, of Ti, moved 0.05 Å)"], "bonding": "shortest distance across 2.24 Å (C–Hf, the film's atom first); contacts within 1.17 times their covalent radii and 0.7 Å of both atoms' shortest: C–Hf 8.5 per nm² at 2.24–2.25 Å, Ti–Hf 8.5 per nm² at 3.26–3.27 Å", "structure": {"cell_A": [[6.365, 0.0, 0.0], [-3.183, 5.513, 0.0], [0.0, 0.0, 38.4]], "symbols": "Hf Hf Hf Hf Hf Hf Hf Hf Hf Hf Hf Hf Hf Hf Hf Hf Hf Hf Hf Hf Ti Ti Ti Ti C C C Ti Ti Ti Ti C Ti Ti Ti Ti C C C Ti Ti Ti Ti C Ti Ti Ti Ti C C C Ti Ti Ti Ti C", "substrate_atoms": 20, "positions_from_the_learned_potential_A": [[1.59, 0.92, 6.96], [-0.0, 1.84, 9.38], [1.59, 0.92, 11.94], [0.0, 1.84, 14.47], [1.58, 0.91, 16.99], [-0.0, 3.67, 6.96], [-1.59, 4.59, 9.38], [-0.0, 3.68, 11.94], [-1.58, 4.59, 14.47], [-0.0, 3.67, 17.03], [4.77, 0.92, 6.96], [3.18, 1.84, 9.38], [4.77, 0.92, 11.94], [3.18, 1.83, 14.44], [4.78, 0.91, 16.99], [3.18, 3.67, 6.96], [1.59, 4.59, 9.38], [3.18, 3.68, 11.94], [1.59, 4.59, 14.47], [3.18, 3.68, 16.99], [3.18, 3.8, 31.43], [4.89, 0.84, 31.44], [1.48, 0.85, 31.43], [0.0, 3.66, 31.44], [-0.0, 1.82, 30.36], [-1.59, 4.59, 30.36], [1.59, 4.59, 30.36], [3.18, 5.5, 29.15], [0.0, 5.38, 29.19], [1.48, 2.82, 29.19], [-1.48, 2.82, 29.19], [-0.0, 3.67, 27.94], [-0.01, 1.97, 26.71], [-1.47, 4.52, 26.71], [1.48, 4.51, 26.7], [3.18, 1.83, 26.69], [-0.0, 5.51, 25.53], [1.59, 2.75, 25.53], [4.77, 2.75, 25.53], [0.0, 3.67, 24.38], [3.19, 3.53, 24.36], [4.65, 0.97, 24.36], [1.71, 0.98, 24.36], [3.18, 1.83, 23.12], [3.18, 0.13, 21.87], [1.71, 2.69, 21.88], [4.66, 2.68, 21.88], [3.18, 5.51, 21.87], [3.18, 3.68, 20.71], [4.78, 0.91, 20.71], [1.59, 0.91, 20.71], [3.18, 1.83, 19.57], [0.0, 1.69, 19.54], [-1.72, 4.66, 19.54], [1.72, 4.66, 19.54], [3.18, 5.51, 18.29]], "relaxed_positions_A": [[1.59, 0.92, 6.96], [-0.0, 1.84, 9.38], [1.59, 0.92, 11.94], [-0.0, 1.84, 14.46], [1.59, 0.92, 16.96], [-0.0, 3.67, 6.96], [-1.59, 4.59, 9.38], [0.0, 3.68, 11.94], [-1.59, 4.59, 14.46], [-0.0, 3.67, 16.94], [4.77, 0.92, 6.96], [3.18, 1.84, 9.38], [4.77, 0.92, 11.94], [3.18, 1.84, 14.46], [4.78, 0.92, 16.96], [3.18, 3.67, 6.96], [1.59, 4.59, 9.38], [3.18, 3.68, 11.94], [1.59, 4.59, 14.46], [3.18, 3.68, 16.96], [3.18, 3.8, 31.49], [4.9, 0.85, 31.49], [1.48, 0.85, 31.48], [0.0, 3.66, 31.49], [0.0, 1.83, 30.41], [-1.59, 4.59, 30.42], [1.6, 4.59, 30.41], [3.18, 5.51, 29.21], [0.0, 5.38, 29.24], [1.48, 2.82, 29.24], [-1.48, 2.82, 29.24], [0.0, 3.67, 27.99], [-0.0, 1.97, 26.76], [-1.47, 4.53, 26.76], [1.48, 4.51, 26.76], [3.18, 1.83, 26.74], [0.0, 5.51, 25.59], [1.59, 2.75, 25.59], [4.78, 2.75, 25.59], [0.0, 3.67, 24.43], [3.19, 3.54, 24.41], [4.65, 0.98, 24.41], [1.71, 0.99, 24.41], [3.18, 1.83, 23.15], [3.18, 0.14, 21.89], [1.71, 2.68, 21.89], [4.65, 2.68, 21.89], [3.18, 5.51, 21.85], [3.18, 3.67, 20.72], [4.78, 0.92, 20.72], [1.59, 0.92, 20.72], [3.18, 1.84, 19.59], [0.0, 1.69, 19.53], [-1.72, 4.66, 19.53], [1.72, 4.66, 19.53], [3.18, 5.51, 18.26]], "largest_force_eV_per_A": 0.01}, "run_times": ["structure search with the learned potential PET-MAD and D3 (56 atoms): 110 s on 16 vCPUs (AMD EPYC).", "r²SCAN+rVV10 relaxation of a slab in our DFT code, 5 runs (20 to 56 atoms): 83 to 250 s each on 16 vCPUs (AMD EPYC).", "r²SCAN+rVV10 single point of a slab in our DFT code, 5 runs (20 to 56 atoms): 41 to 200 s each on 16 vCPUs (AMD EPYC, Intel Xeon)."]}